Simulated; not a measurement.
{"formula": "C8H2I3NO4Pb", "space_group": "P3_1", "property": "relaxed structure and formation energy", "method": {"name": "r²SCAN+rVV10", "program": "dft", "known_error": "On molecular and organic crystals with hydrogen in our tests, none with a Hubbard U, it put 14 formation energies 0.1 eV per atom below their measured enthalpies, and made volumes 5% too small, on average. Its competing phases and elements may have used any of our builds. Put on one zero, their energies agreed within 0.13 meV per atom in nine of ten, but about one magnetic run in fifty ended in another state."}, "notes": ["The values with spin–orbit coupling rest on a further run, with no atom moved. All the others leave it out. In our tests on four compounds of Pb, formation energies lay 0.12 eV per atom below measured enthalpies on average without the coupling, and 0.03 below with it.", "The hull is built from a list of measured and predicted phases of these elements, in the same method. Most of those were relaxed by a learned potential and then loosely by DFT, which in a few left the potential's cell as it was.", "Without spin–orbit coupling, which lowers free atoms of Tl, Pb, Bi and Po, the cohesive energy is too high.", "An organic compound can lie far above the hull and still keep, since its bonds change only over high barriers.", "The groups are judged by their atoms' distances, and leave out bonds to metals.", "A label such as C1 counts that element's sites, in the structure's order.", "The formation energy is relative to fcc Pb, graphite, O₂ molecules, N₂ molecules, H₂ molecules and solid I₂.", "Our list of phases has no other structure of this formula, so none was compared.", "The gap in r²SCAN+rVV10 is typically 20 to 30% too narrow, by our tests."], "structure": {"cell": {"a": 9.342, "c": 12.066}, "sites": [["Pb", "3a", 0.0433, 0.1456, -0.0039], ["C", "3a", 0.1941, 0.0583, 0.2384], ["C", "3a", 0.3744, 0.1765, 0.217], ["C", "3a", 0.3947, 0.2165, 0.866], ["C", "3a", 0.4286, 0.344, 0.2042], ["C", "3a", 0.4907, 0.1249, 0.2128], ["C", "3a", 0.5383, 0.1336, 0.5202], ["C", "3a", 0.5787, 0.3412, 0.8673], ["C", "3a", 0.5962, 0.3045, 0.5233], ["O", "3a", 0.088, 0.0238, 0.1633], ["O", "3a", 0.1535, 0.0006, 0.3349], ["O", "3a", 0.3239, 0.1737, 0.958], ["O", "3a", 0.3312, 0.1704, 0.7717], ["N", "3a", 0.3726, 0.0205, 0.5049], ["H", "3a", 0.0937, 0.4455, 0.8179], ["H", "3a", 0.3139, 0.0549, 0.4485], ["I", "3a", 0.1296, 0.5418, 0.5507], ["I", "3a", 0.1702, 0.7469, 0.882], ["I", "3a", 0.42, 0.3817, 0.5166]], "relaxed_in": "r²SCAN+rVV10", "before_relaxation": {"source": "a measured one from the Crystallography Open Database", "space_group": "P3_1", "cell": {"a": 9.396, "c": 12.241}, "sites": [["Pb", "3a", 0.0371, 0.1391, 0], ["C", "3a", 0.1959, 0.0561, 0.2367], ["C", "3a", 0.3753, 0.1738, 0.2165], ["C", "3a", 0.3919, 0.2198, 0.8646], ["C", "3a", 0.43, 0.3414, 0.2059], ["C", "3a", 0.4904, 0.1213, 0.2123], ["C", "3a", 0.5422, 0.1413, 0.5229], ["C", "3a", 0.5732, 0.3414, 0.8663], ["C", "3a", 0.6006, 0.3096, 0.5239], ["O", "3a", 0.0877, 0.0193, 0.1647], ["O", "3a", 0.1549, 0.0049, 0.3339], ["O", "3a", 0.3204, 0.1753, 0.9552], ["O", "3a", 0.3258, 0.1721, 0.774], ["N", "3a", 0.3772, 0.0282, 0.5078], ["H", "3a", 0.0752, 0.4194, 0.8408], ["H", "3a", 0.3078, 0.0615, 0.4988], ["I", "3a", 0.1317, 0.5418, 0.5503], ["I", "3a", 0.1634, 0.7419, 0.8832], ["I", "3a", 0.4277, 0.3884, 0.5166]]}}, "values": {"formation_energy_eV_per_atom": -0.332, "energy_above_hull_meV_per_atom": 302, "cohesive_energy_eV_per_atom": 5.07, "band_gap_eV": 2.49, "gap_is_direct": true, "least_direct_gap_eV": 2.49, "density_g_per_cm3": 4.17, "volume_Å3_per_atom": 16.0, "magnetic_order": "none", "formation_energy_with_spin_orbit_eV_per_atom": -0.312, "band_gap_with_spin_orbit_eV": 2.48, "least_direct_gap_with_spin_orbit_eV": 2.48, "covalent_groups_of_non_metals_per_formula_unit": {"C8H2I3NO4": 1}, "dimensions_of_bonding": 3, "is_polar": true, "nearest_neighbours_Å": {"N–H": 1.01, "C–O": 1.25, "C–N": 1.38, "C–C": 1.39, "C–I": 2.1, "Pb–O": 2.45}, "neighbours": {"Pb": "5 O at 2.45 to 2.76 Å, 1 N at 2.98 Å and 1 I at 3.53 Å [1 more I at 3.99 Å]", "C1 and C3": "2 O at 1.25 to 1.26 Å (122 to 128° apart) and 1 C at 1.50 to 1.52 Å", "C2 and C7": "3 C at 1.39 to 1.52 Å", "C4, C5 and C8": "2 C at 1.39 to 1.41 Å (121 to 123° apart) and 1 I at 2.10 to 2.11 Å", "C6": "1 N at 1.38 Å and 2 C at 1.40 and 1.41 Å", "O1": "1 C at 1.26 Å and 2 Pb at 2.45 and 2.76 Å", "O2, O3 and O4": "1 C at 1.25 to 1.26 Å and 1 Pb at 2.45 to 2.54 Å (C–O–Pb 101 to 147°)", "N": "2 H at 1.01 and 1.02 Å (109° apart), 1 C at 1.38 Å and 1 Pb at 2.98 Å (C–N–Pb 126°)", "H1": "1 N at 1.01 Å, facing 1 I at 2.65 Å (N–H···I 117°)", "H2": "1 N at 1.02 Å, facing 1 O at 1.90 Å (N–H···O 151°)", "I1 and I3": "1 C at 2.10 to 2.11 Å", "I2": "1 C at 2.11 Å and 1 Pb at 3.53 Å (C–I–Pb 86°)"}, "shortest_distances_of_other_pairs_Å": {"Pb–C": 2.96}, "lowest_mixture_of_other_formulas": [{"formula": "CO2", "space_group": "Pa-3", "share_of_atoms": 0.316, "formation_energy_eV_per_atom": -1.384, "structure_is_from": "the Materials Project"}, {"formula": "C", "share_of_atoms": 0.316}, {"formula": "PbI2", "space_group": "P6_3mc", "share_of_atoms": 0.158, "formation_energy_eV_per_atom": -0.732, "structure_is_from": "the Materials Project"}, {"formula": "NH4I3", "space_group": "Pnma", "share_of_atoms": 0.105, "formation_energy_eV_per_atom": -0.387, "structure_is_from": "the Materials Project"}, {"formula": "NH4I", "space_group": "P4/nmm", "share_of_atoms": 0.079, "formation_energy_eV_per_atom": -0.499, "structure_is_from": "the Materials Project"}, {"formula": "N2", "space_group": "P4_2/mnm", "share_of_atoms": 0.026, "formation_energy_eV_per_atom": -0.047, "structure_is_from": "the Materials Project"}], "energy_above_that_mixture_meV_per_atom": 302}, "measured": ["Measured at an unlisted temperature: a = 9.396 Å and c = 12.241 Å (Zhang et al., CrystEngComm, 2010; COD 7211784). The relaxed volume is 2.6% smaller. In the measured cell, the relaxed fractional coordinates put every atom but H within 0.08 Å of its measured place, and every H within 0.62 Å. A measured place of H is often rough, above all where it was found with X-rays, which hardly see H and put it too near the atom that it is bonded to."], "notes_on_the_results": {"notes": ["DFT reaches this structure both by itself and after a learned potential has taken the relaxation's first steps. No distortion of lower symmetry was looked for, except any that an order of spins or orbitals brings, so the crystal may be unstable against one.", "Through its 5 O, 1 N and 1 I, Pb shares corners with 2 Pb. That count leaves out C.", "No moments survive from a start with parallel spins.", "The band gap is direct, at A."]}, "run_times": {"relaxation_and_ground_state": ["The learned potential PET-MAD, first guess at the structure, which DFT may not use (57 atoms): 27 s on 4 vCPUs (AMD EPYC).", "r²SCAN+rVV10 single point, 4 runs (57 atoms): from 12 s (9 k-points) to 25 s (48 k-points) on 16 vCPUs (AMD EPYC), summing to 81 s.", "r²SCAN+rVV10 relaxation, 2 runs (57 atoms): 37 s (12 k-points, 8 steps) and 59 s (9 k-points, 9 steps) on 16 vCPUs (AMD EPYC).", "r²SCAN+rVV10 single point with band energies, 2 runs (57 atoms, 12 k-points): 14 s (bands at 3 k-points) and 20 s (bands at 17 k-points) on 16 vCPUs (AMD EPYC).", "r²SCAN+rVV10+SOC single point with band energies (57 atoms, 9 k-points, bands at 8 k-points): 57 s on 16 vCPUs (AMD EPYC).", "Together these used 73 vCPU-minutes."]}}